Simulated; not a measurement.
{"formula": "Cs2CuNbSe4", "space_group": "Fddd", "property": "relaxed structure and ground state", "method": {"name": "vdW-DF3-opt2", "program": "VASP 6.6.1", "in_general": "The crystal is relaxed with density functional theory in VASP, a plane-wave PAW code, using vdW-DF3-opt2, a nonlocal van der Waals functional, with spin. DFT starts from a learned potential's guess (PET-MAD or PET-OMat) where that lies near the starting structure, and from the starting structure too where the guess goes far. A few collinear magnetic orders are tried wherever a moment survives, and the relaxation keeps the starting symmetry unless such an order lowers it. All this is at 0 K, for perfectly ordered crystals, without zero-point energy, spin–orbit coupling or a Hubbard U. VASP gives the energies, forces and stresses, and our own optimiser moves the atoms and the cell, with the stress corrected for the finite cutoff."}, "values": {"volume_Å3_per_atom": 32.62, "density_g_per_cm3": 4.7, "formation_energy_eV_per_atom": -0.992, "band_gap_eV": 1.64, "least_direct_gap_eV": 1.99, "magnetic_order": "none"}, "structure": {"origin_choice": 2, "cell": {"a": 5.779, "b": 14.386, "c": 25.109}, "sites": [["Cs", "16g", 0.125, 0.125, 0.4459], ["Cu", "8a", 0.125, 0.125, 0.125], ["Nb", "8b", 0.125, 0.125, 0.625], ["Se", "32h", 0.121, 0.2784, 0.9303]], "relaxed_in": "vdW-DF3-opt2", "starting_structure": "a measured one from the Crystallography Open Database", "before_relaxation": {"space_group": "Fddd", "origin_choice": 2, "cell": {"a": 5.804, "b": 14.486, "c": 25.418}, "sites": [["Cs", "16g", 0.125, 0.125, 0.4469], ["Cu", "8a", 0.125, 0.125, 0.125], ["Nb", "8b", 0.125, 0.125, 0.625], ["Se", "32h", 0.1181, 0.2796, 0.9292]]}}, "measured": ["Measured at 293 K: a = 5.804 Å, b = 14.486 Å and c = 25.418 Å (Rumpf et al., European Journal of Solid State and Inorganic Chemistry 34, 1187, 1997; COD 4030903). The relaxed volume is 2.3% smaller. In the measured cell, the relaxed fractional coordinates put every atom within 0.04 Å of its measured place."], "notes_on_the_results": {"notes": ["Relaxed Cs₂CuNbSe₄: space group Fddd, 16 atoms in the primitive cell, 32.62 Å³ per atom, 4.70 g/cm³", "Neighbours: Cs has 8 Se at 3.64 to 3.86 Å. Cu has 4 Se at 2.45 Å and 2 Nb at 2.89 Å [CuSe₄ tetrahedron]. Nb has 4 Se at 2.42 Å and 2 Cu at 2.89 Å [NbSe₄ tetrahedron]. Se has 1 Nb at 2.42 Å, 1 Cu at 2.45 Å (Nb–Se–Cu 73°) and 4 Cs at 3.64 to 3.86 Å.", "Formation energy: −0.992 eV per atom, from bcc Cs (space group Im-3m), fcc Cu (space group Fm-3m), bcc Nb (space group Im-3m) and trigonal Se (space group P3_121).", "Magnetism: no moments survive from a start with parallel spins.", "Band gap (vdW-DF3-opt2): 1.64 eV, indirect, from a point near k = (0.6, 0, 0) to Γ. The least direct gap is 1.99 eV, at a point near k = (0.55, 0, 0). Here k is in the reciprocal axes of the conventional cell."]}, "run_times": {"this_calculation": ["VASP, vdW-DF3-opt2 single point, 2 runs (16 atoms): 73 s (15 k-points, spin-polarised, light settings) and 95 s (48 k-points) on 32 vCPUs.", "The learned potential PET-OMat, finite-difference Hessian to precondition DFT's relaxation (16 atoms): 12 s on 4 vCPUs (AMD EPYC).", "VASP, vdW-DF3-opt2 relaxation (16 atoms, 15 k-points, 5 steps): 4.5 min on 32 vCPUs (AMD EPYC).", "VASP, vdW-DF3-opt2 single point with band energies (16 atoms, 20 k-points, bands at 88 k-points): 6.9 min on 32 vCPUs (AMD EPYC).", "Together these used 7.6 vCPU-hours."]}}